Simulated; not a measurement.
{"formula": "Cr4O(PO4)2", "space_group": "P2_1/c", "property": "band gap", "method": {"name": "HSE06, without phonons or spin–orbit coupling", "program": "dft", "known_error": "In our tests on 44 magnetic insulators of 3d metals, HSE06 missed the measured gap, mostly an edge of absorption, by 0.7 eV on average, and was usually too wide."}, "notes": ["Excitations within a partly filled d shell can absorb light far below this gap.", "Coordinates of k are in the reciprocal axes of the conventional cell.", "The remaining notes are on the crystal's structure and ground state.", "r²SCAN+U can choose the wrong magnetic order, or give one to a crystal that really has none."], "structure": {"cell": {"a": 6.38, "b": 11.951, "c": 9.461, "beta": 105.73}, "sites": [["Cr", "4e", 0.0413, 0.1369, 0.3162], ["Cr", "4e", 0.2838, 0.1104, 0.7537], ["Cr", "4e", 0.311, 0.5997, 0.453], ["Cr", "4e", 0.4176, 0.6116, 0.1005], ["P", "4e", 0.2144, 0.1787, 0.0863], ["P", "4e", 0.2546, 0.6197, 0.8055], ["O", "4e", 0.0192, 0.1062, 0.1003], ["O", "4e", 0.0193, 0.6475, 0.7305], ["O", "4e", 0.1436, 0.2075, 0.5182], ["O", "4e", 0.2527, 0.5571, 0.2368], ["O", "4e", 0.275, 0.5151, 0.908], ["O", "4e", 0.3313, 0.2043, 0.2546], ["O", "4e", 0.3578, 0.1096, 0.0146], ["O", "4e", 0.3712, 0.7101, 0.9153], ["O", "4e", 0.3801, 0.6025, 0.6874]], "relaxed_in": "r²SCAN+U (U = 1 eV on Cr)", "starting_structure": "a calculated one from the Materials Project"}, "values": {"band_gap_eV": 3.49, "gap_type": "direct", "valence_top_at": "zone-boundary point k = (0.5, 0, 0)", "conduction_bottom_at": "zone-boundary point k = (0.5, 0, 0)", "least_direct_gap_eV": 3.49, "sizes_of_the_largest_moments_within_atomic_spheres_μB": {"Cr": 3.14}}, "ground_state": {"method": "r²SCAN+U", "program": "dft", "energy_above_hull_meV_per_atom": 138, "band_gap_eV": 1.71, "magnetic_order": "antiferromagnetic"}, "notes_on_the_results": {"notes": ["The conduction bands are as low at Γ, to within 0.01 eV."]}, "run_times": {"this_property": ["HSE06 single point with band energies (60 atoms, 12 k-points, bands at 7 k-points, spin-polarised): 4.0 min on 32 vCPUs (AMD EPYC)."]}}